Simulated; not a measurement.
{"formula": "MgHg2Se3", "space_group": "Imm2", "property": "second-order optical susceptibility", "method": {"name": "r²SCAN perturbation theory to third order, for the electrons at low frequency with the ions held, on the structure from r²SCAN+rVV10", "program": "The DFT code, with our own scripts for the figures over directions", "known_error": "The error of these figures isn't known, since our tests against measurement counted no such run."}, "notes": ["The response has local fields but no excitons, and keeps r²SCAN's own gap, which is about 0.5 eV on its k-mesh, though a mesh can miss the band edges.", "The values leave out spin–orbit coupling."], "caution": "Some of these results are doubtful; see the notes after them.", "values": {"powder_d_pm_per_V": null, "largest_d_with_pump_and_harmonic_polarised_alike_pm_per_V": null}, "structure": {"cell": {"a": 4.314, "b": 12.865, "c": 6.041}, "sites": [["Mg", "2a", 0, 0, 0], ["Hg", "4d", 0, 0.3343, 0.0058], ["Se", "2b", 0, 0.5, 0.2712], ["Se", "4d", 0, 0.1619, 0.2479]], "relaxed_in": "r²SCAN+rVV10", "starting_structure": "a calculated one from the Alexandria database"}, "ground_state": {"method": "r²SCAN+rVV10", "program": "dft", "energy_above_hull_meV_per_atom": 36, "magnetic_order": "none"}, "notes_on_the_results": {"notes": ["This run failed a check, so its figures are only in these notes, as calculated, and aren't given as values. In r²SCAN+rVV10 the least direct gap is only 0.49 eV, under our limit of 0.7 eV, below which a response of third order depends strongly on the gap, and may not be converged.", "d = χ⁽²⁾/2 in pm/V, with x, y and z along a, b and c: d₃₂ = +95.5, d₃₁ = −84.7, d₃₃ = +11.7, and symmetry gives the rest.", "Kurtz and Perry's root mean square over orientations, as for a powder, is 76.6 pm/V. With the pump and its harmonic polarised alike, d reaches 113 pm/V, at θ = 54° from z and φ = 90° from x.", "The electrons' refractive index at low frequency is 2.951 for light polarised along a, 2.828 along b and 2.807 along c. Miller's ratio, the powder's d over the cube of the mean susceptibility of 7.19, is 0.206 pm/V. The run bounds its own numerical error at 0.07 pm/V in an entry of d.", "The remaining notes are on the crystal's structure and ground state.", "In r²SCAN+rVV10, a gap as narrow as this crystal's is often half the real one, or less."]}, "run_times": {"this_property": ["r²SCAN DFPT Raman tensors and χ⁽²⁾ with their ground state (6 atoms, 72 k-points, 576-point k-mesh for the density and further k-points of its own for the field's response): 9.1 min on 16 vCPUs (AMD EPYC)."]}}